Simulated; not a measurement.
{"formula": "AgAu2SnTe4", "space_group": "I-42m", "property": "electric field gradients and quadrupole couplings", "method": {"name": "r²SCAN+rVV10", "program": "dft", "known_error": "These runs use's own PAW data, which differ from the ground state's."}, "notes": ["The gradients are for atoms at rest. Vzz is the tensor's principal value of largest size. A coupling is the size of eQVzz/h, for the isotope's tabulated quadrupole moment Q (Stone, IAEA, INDC(NDS)-0833, 2021).", "Spin–orbit coupling is left out, which can move the gradients at and beside Au, Sn and Te. In our tests it moved some heavy elements' by next to nothing, and Bi's in Bi₂Se₃ by over half."], "caution": "Some of these results are doubtful; see the notes after them.", "values": {"sites": {"Ag": {"Vzz_1e21_V_per_m2": 1.4, "asymmetry": 0.0}, "Au": {"Vzz_1e21_V_per_m2": -0.99, "asymmetry": 0.0, "Vzz_axis": "along c", "isotope": "197Au", "quadrupole_coupling_size_MHz": 13.1, "highest_NQR_line_MHz": 6.56}, "Sn": {"Vzz_1e21_V_per_m2": -0.03}, "Te": {"Vzz_1e21_V_per_m2": 32.4, "asymmetry": 0.42}}}, "structure": {"cell": {"a": 6.302, "c": 12.692}, "sites": [["Ag", "2a", 0, 0, 0], ["Au", "4d", 0, 0.5, 0.25], ["Sn", "2b", 0, 0, 0.5], ["Te", "8i", 0.2456, 0.2456, 0.1303]], "relaxed_in": "r²SCAN+rVV10", "starting_structure": "a calculated one from the Alexandria database"}, "ground_state": {"method": "r²SCAN+rVV10", "program": "dft", "energy_above_hull_meV_per_atom": 89, "magnetic_order": "none"}, "notes_on_the_results": {"notes": ["At Au, a coarser mesh of k-points changes the gradient by 10%.", "By Löwdin's projections in the DFT code, Au's d orbitals hold 9.73 electrons, and dxy + dx²−y² − (dxz + dyz)/2 − dz² is 0.00, with z along the axis of Vzz. These counts move charge from anions to cations, so they compare only between sites with like neighbours, and to about 0.03 electron. A positive imbalance makes Vzz more positive, but uneven p orbitals, which aren't counted, often outweigh it.", "The gradient at Au is less sure than the known error says. Those of linear gold(I) were 11 to 38% too small, and those of square-planar gold(III) up to 1.9 mm/s off, most of all where the measured one is near zero.", "At Ag, Sn and Te, a coarser mesh of k-points may change the gradient by up to a quarter, or by 0.04 × 10²¹ V/m² where it is small.", "At Sn the asymmetry comes out as 0.00. Only Vzz is given as a value, and it shows only that the gradient is near zero, since in a metal so small a one may be mostly the k-mesh's noise."]}, "run_times": {"this_property": ["r²SCAN+rVV10 single point with electric field gradients (8 atoms, 1,600 k-points): 1.7 min on 4 vCPUs (Intel Xeon).", "r²SCAN+rVV10 single point with electric field gradients on a coarser k-mesh as a check (8 atoms, 800 k-points): 86 s on 4 vCPUs (Intel Xeon).", "r²SCAN+rVV10 single point (8 atoms, 392 k-points): 50 s on 4 vCPUs (AMD EPYC).", "Together these used 16 vCPU-minutes."]}}